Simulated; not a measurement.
{"series": "Crystals in Pnma with 4 Hf, 4 Ni and 4 X in the primitive cell: Hall coefficients", "what_changes": "the element X, and at times its site or the structure's type", "about": "These values are gathered from the members' own records, and the series may have further members that aren't given here. A pair of members is compared in the methods that have both. The methods disagree on it if two put it in opposite orders, each by more than any stated margin, and it's otherwise too close to tell if one is within that margin. Signs are counted likewise. A percentage is null where the mean size is within the margin. Agreement between methods doesn't show that they're right.", "quantities": [{"quantity": "the mean weak-field Hall coefficient at 295 K, for equal mean free paths, in 1e-10 m³/C", "methods_and_checks": ["Plane-wave PAW DFT, on perfect crystals at zero pressure, some of which may really be disordered, or stable only at another pressure or temperature. The main method is r²SCAN. Every method takes the main one's 0 K lattice. The transport is semiclassical, and the scattering isn't calculated: all states are assumed to have equal paths. The mean is a third of the Hall tensor's trace, and is negative for electrons. Our Hall coefficients missed their lab check, which was fixed beforehand for equal paths. In 15 nonmagnetic compounds at room temperature, two of them silicides and none an aluminide, the main method's differed from the measured ones by a median 59%, with one sign wrong, and 5 of 14 elements' signs were wrong too. For equal times the compounds' differed by 57%, with no sign wrong. With the phonons' own scattering they differed by 39%, with no sign wrong, in the 14 that gave a value. Most of the measurements are of films or were read off figures, and three doubtful ones were left out. Other studies of three of our worst misses, which we looked for only afterwards, differ from those used by up to tenfold and lie nearer to ours, so these figures may overstate our errors up to twofold."], "members": [{"member": "HfNiSi (Pnma)", "note": "In HSE06 its Fermi surface is small, so a slight shift of its bands or slight doping could change these values greatly. For a field along at least one axis, the Hall coefficient's sign depends on the scattering. In r²SCAN its bands' parts of the mean Hall coefficient for equal paths nearly cancel, so unequal scattering could change even its sign.", "r²SCAN": -35.6, "PBEsol": -30.7, "LAK": -35.6, "HSE06": -47.5, "r²SCAN with spin–orbit coupling": -31.8}, {"member": "HfNiP (Pnma)", "note": "In HSE06 the program warned of a possible lower state, with a gap or unpaired spins, though true metals can get that warning too. None was searched for. For a field along at least one axis, the Hall coefficient's sign depends on the scattering. In r²SCAN its bands' parts of the mean Hall coefficient for equal paths nearly cancel, so unequal scattering could change even its sign.", "r²SCAN": 1.78, "PBEsol": 1.23, "LAK": 2.1, "HSE06": 3.02, "r²SCAN with spin–orbit coupling": 1.85}, {"member": "HfNiGe (Pnma)", "note": "In HSE06 its Fermi surface is small, so a slight shift of its bands or slight doping could change these values greatly. In r²SCAN its bands' parts of the mean Hall coefficient for equal paths nearly cancel, so unequal scattering could change even its sign. In r²SCAN its ρλ differs 2.1-fold between directions, so a polycrystal's Hall coefficient can lie far from this mean.", "r²SCAN": -17.4, "PBEsol": -19.1, "LAK": -18.1, "HSE06": -27.9, "r²SCAN with spin–orbit coupling": -17.8}], "agreement": {"margin": 0.05, "all methods": {"on_each_member's_sign": {"agree": 3, "disagree": 0}, "on_each_pair's_order": {"agree": 3, "disagree": 0}}, "PBEsol against r²SCAN": {"on_each_member's_sign": {"agree": 3, "disagree": 0}, "on_each_pair's_order": {"agree": 3, "disagree": 0}, "mean_difference": 0.883, "mean_absolute_difference_as_percent_of_the_mean_size": 13.1, "mean_absolute_difference_in_changes_between_members_as_percent_of_their_mean_size": 17.7}, "LAK against r²SCAN": {"on_each_member's_sign": {"agree": 3, "disagree": 0}, "on_each_pair's_order": {"agree": 3, "disagree": 0}, "mean_difference": -0.127, "mean_absolute_difference_as_percent_of_the_mean_size": 1.9, "mean_absolute_difference_in_changes_between_members_as_percent_of_their_mean_size": 2.7}, "HSE06 against r²SCAN": {"on_each_member's_sign": {"agree": 3, "disagree": 0}, "on_each_pair's_order": {"agree": 3, "disagree": 0}, "mean_difference": -7.05, "mean_absolute_difference_as_percent_of_the_mean_size": 43.2, "mean_absolute_difference_in_changes_between_members_as_percent_of_their_mean_size": 35.2}, "r²SCAN with spin–orbit coupling against r²SCAN": {"on_each_member's_sign": {"agree": 3, "disagree": 0}, "on_each_pair's_order": {"agree": 3, "disagree": 0}, "mean_difference": 1.16, "mean_absolute_difference_as_percent_of_the_mean_size": 7.8, "mean_absolute_difference_in_changes_between_members_as_percent_of_their_mean_size": 11.2}}}, {"quantity": "the mean weak-field Hall coefficient at 295 K, for equal relaxation times, in 1e-10 m³/C", "methods_and_checks": ["Plane-wave PAW DFT, on perfect crystals at zero pressure, some of which may really be disordered, or stable only at another pressure or temperature. The main method is r²SCAN. Every method takes the main one's 0 K lattice. The transport is semiclassical, and the scattering isn't calculated: all states are assumed to have equal times. The mean is a third of the Hall tensor's trace, and is negative for electrons. Our Hall coefficients missed their lab check, which was fixed beforehand for equal paths. In 15 nonmagnetic compounds at room temperature, two of them silicides and none an aluminide, the main method's differed from the measured ones by a median 59%, with one sign wrong, and 5 of 14 elements' signs were wrong too. For equal times the compounds' differed by 57%, with no sign wrong. With the phonons' own scattering they differed by 39%, with no sign wrong, in the 14 that gave a value. Most of the measurements are of films or were read off figures, and three doubtful ones were left out. Other studies of three of our worst misses, which we looked for only afterwards, differ from those used by up to tenfold and lie nearer to ours, so these figures may overstate our errors up to twofold."], "members": [{"member": "HfNiSi (Pnma)", "note": "In HSE06 its Fermi surface is small, so a slight shift of its bands or slight doping could change these values greatly. For a field along at least one axis, the Hall coefficient's sign depends on the scattering. In r²SCAN its bands' parts of the mean Hall coefficient for equal paths nearly cancel, so unequal scattering could change even its sign.", "r²SCAN": -15.1, "PBEsol": -7.76, "LAK": -18.8, "HSE06": -33.4, "r²SCAN with spin–orbit coupling": -2.53}, {"member": "HfNiP (Pnma)", "note": "In HSE06 the program warned of a possible lower state, with a gap or unpaired spins, though true metals can get that warning too. None was searched for. For a field along at least one axis, the Hall coefficient's sign depends on the scattering. In r²SCAN its bands' parts of the mean Hall coefficient for equal paths nearly cancel, so unequal scattering could change even its sign.", "r²SCAN": 2.61, "PBEsol": 1.76, "LAK": 2.92, "HSE06": 4.57, "r²SCAN with spin–orbit coupling": 2.47}, {"member": "HfNiGe (Pnma)", "note": "In HSE06 its Fermi surface is small, so a slight shift of its bands or slight doping could change these values greatly. In r²SCAN its bands' parts of the mean Hall coefficient for equal paths nearly cancel, so unequal scattering could change even its sign. In r²SCAN its ρλ differs 2.1-fold between directions, so a polycrystal's Hall coefficient can lie far from this mean.", "r²SCAN": -5.0, "PBEsol": -1.88, "LAK": -9.23, "HSE06": -23.3, "r²SCAN with spin–orbit coupling": 4.16}], "agreement": {"margin": 0.05, "all methods": {"on_each_member's_sign": {"agree": 2, "disagree": 1}, "on_each_pair's_order": {"agree": 2, "disagree": 1}}, "PBEsol against r²SCAN": {"on_each_member's_sign": {"agree": 3, "disagree": 0}, "on_each_pair's_order": {"agree": 3, "disagree": 0}, "mean_difference": 3.2, "mean_absolute_difference_as_percent_of_the_mean_size": 49.8, "mean_absolute_difference_in_changes_between_members_as_percent_of_their_mean_size": 46.2}, "LAK against r²SCAN": {"on_each_member's_sign": {"agree": 3, "disagree": 0}, "on_each_pair's_order": {"agree": 3, "disagree": 0}, "mean_difference": -2.54, "mean_absolute_difference_as_percent_of_the_mean_size": 36.3, "mean_absolute_difference_in_changes_between_members_as_percent_of_their_mean_size": 25.6}, "HSE06 against r²SCAN": {"on_each_member's_sign": {"agree": 3, "disagree": 0}, "on_each_pair's_order": {"agree": 3, "disagree": 0}, "mean_difference": -11.5, "mean_absolute_difference_as_percent_of_the_mean_size": 169.8, "mean_absolute_difference_in_changes_between_members_as_percent_of_their_mean_size": 114.4}, "r²SCAN with spin–orbit coupling against r²SCAN": {"on_each_member's_sign": {"agree": 2, "disagree": 1}, "on_each_pair's_order": {"agree": 2, "disagree": 1}, "mean_difference": 7.2, "mean_absolute_difference_as_percent_of_the_mean_size": 96.3, "mean_absolute_difference_in_changes_between_members_as_percent_of_their_mean_size": 71.8}}}, {"quantity": "the transverse magnetoresistance at 295 K, in 10 T and for a path of 10 nm, in %", "methods_and_checks": ["Plane-wave PAW DFT, on perfect crystals at zero pressure, some of which may really be disordered, or stable only at another pressure or temperature. The main method is r²SCAN. Every method takes the main one's 0 K lattice. The transport is semiclassical, and the scattering isn't calculated: all states are assumed to have equal paths. It's a mean over three axes at right angles, and has no lab check."], "members": [{"member": "HfNiSi (Pnma)", "note": "In HSE06 its Fermi surface is small, so a slight shift of its bands or slight doping could change these values greatly.", "r²SCAN": 4.3, "PBEsol": 4.0, "LAK": 4.3, "HSE06": 4.8, "r²SCAN with spin–orbit coupling": 4.8}, {"member": "HfNiP (Pnma)", "note": "In HSE06 the program warned of a possible lower state, with a gap or unpaired spins, though true metals can get that warning too. None was searched for.", "r²SCAN": 2.3, "PBEsol": 2.4, "LAK": 2.2, "HSE06": 2.4, "r²SCAN with spin–orbit coupling": 2.9}, {"member": "HfNiGe (Pnma)", "note": "In HSE06 its Fermi surface is small, so a slight shift of its bands or slight doping could change these values greatly.", "r²SCAN": 3.7, "PBEsol": 4.1, "LAK": 3.9, "HSE06": 4.1, "r²SCAN with spin–orbit coupling": 6.0}], "agreement": {"margin": 0.01, "all methods": {"on_each_member's_sign": {"agree": 3, "disagree": 0}, "on_each_pair's_order": {"agree": 2, "disagree": 1}}, "PBEsol against r²SCAN": {"on_each_member's_sign": {"agree": 3, "disagree": 0}, "on_each_pair's_order": {"agree": 2, "disagree": 1}, "mean_difference": 0.0667, "mean_absolute_difference_as_percent_of_the_mean_size": 7.8, "mean_absolute_difference_in_changes_between_members_as_percent_of_their_mean_size": 35.0}, "LAK against r²SCAN": {"on_each_member's_sign": {"agree": 3, "disagree": 0}, "on_each_pair's_order": {"agree": 3, "disagree": 0}, "mean_difference": 0.0333, "mean_absolute_difference_as_percent_of_the_mean_size": 2.9, "mean_absolute_difference_in_changes_between_members_as_percent_of_their_mean_size": 15.0}, "HSE06 against r²SCAN": {"on_each_member's_sign": {"agree": 3, "disagree": 0}, "on_each_pair's_order": {"agree": 3, "disagree": 0}, "mean_difference": 0.333, "mean_absolute_difference_as_percent_of_the_mean_size": 9.7, "mean_absolute_difference_in_changes_between_members_as_percent_of_their_mean_size": 20.0}, "r²SCAN with spin–orbit coupling against r²SCAN": {"on_each_member's_sign": {"agree": 3, "disagree": 0}, "on_each_pair's_order": {"agree": 2, "disagree": 1}, "mean_difference": 1.13, "mean_absolute_difference_as_percent_of_the_mean_size": 33.0, "mean_absolute_difference_in_changes_between_members_as_percent_of_their_mean_size": 90.0}}}]}